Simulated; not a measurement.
{"formula": "V2C", "space_group": "Pbcn", "property": "relaxed structure and ground state", "method": {"name": "LAK", "program": "VASP 6.6.1", "in_general": "The crystal is relaxed with density functional theory in VASP, a plane-wave PAW code, using LAK, a meta-GGA functional, with spin. DFT starts from a learned potential's guess (PET-MAD or PET-OMat) where that lies near the starting structure, and from the starting structure too where the guess goes far. A few collinear magnetic orders are tried wherever a moment survives, and the relaxation keeps the starting symmetry unless such an order lowers it. All this is at 0 K, for perfectly ordered crystals, without zero-point energy, spin–orbit coupling, a Hubbard U or long-range dispersion forces. VASP gives the energies, forces and stresses, and our own optimiser moves the atoms and the cell, with the stress corrected for the finite cutoff."}, "values": {"volume_Å3_per_atom": 11.04, "density_g_per_cm3": 5.71, "formation_energy_eV_per_atom": -0.468, "band_gap_eV": 0.0, "magnetic_order": "none"}, "structure": {"cell": {"a": 4.548, "b": 5.785, "c": 5.034}, "sites": [["V", "8d", 0.2433, 0.1174, 0.076], ["C", "4c", 0, 0.3748, 0.25]], "relaxed_in": "LAK", "starting_structure": "a measured one from the Crystallography Open Database", "before_relaxation": {"space_group": "Pbcn", "cell": {"a": 4.567, "b": 5.744, "c": 5.026}, "sites": [["V", "8d", 0.247, 0.132, 0.079], ["C", "4c", 0, 0.38, 0.25]]}}, "measured": ["Measured at an unlisted temperature: a = 4.567 Å, b = 5.744 Å and c = 5.026 Å (Dopovidi Akademii Nauk Ukrains'koi RSR, Seriya A: Fiziko-Matematichni Ta Tekhnichni Nauki 41, 387, 1979; COD 1533881). The relaxed volume is 0.5% larger. In the measured cell, the relaxed fractional coordinates put every atom within 0.09 Å of its measured place."], "notes_on_the_results": {"notes": ["Relaxed V₂C: space group Pbcn, 12 atoms in the primitive cell, 11.04 Å³ per atom, 5.71 g/cm³", "Neighbours: V has 3 C (1 at 2.01, 1 at 2.02 and 1 at 2.05 Å) and 12 V at 2.71 to 2.95 Å. C has 6 V (2 at 2.01, 2 at 2.02 and 2 at 2.05 Å) [CV₆ octahedron, angles 87 to 93°].", "Formation energy: −0.468 eV per atom, from bcc V (space group Im-3m, antiferromagnetic in LAK, unlike the real metal) and graphite (space group P6_3/mmc).", "Magnetism: no moments. No lower state came from starting with parallel or opposed spins.", "Band gap (LAK): none, so it is a metal. The density of states at the Fermi level, averaged over about 0.1 eV, is 0.43 per eV per atom."]}, "run_times": {"this_calculation": ["VASP, LAK single point, 6 runs (12 atoms, light settings): from 2.8 min (36 k-points, spin-polarised) to 23 min (200 k-points, spin-polarised) on 4 vCPUs, summing to 81 min.", "VASP, LAK single point, 3 runs (12 atoms): from 2.8 min (200 k-points, spin-polarised, light settings) to 5.0 min (360 k-points) on 16 vCPUs (Intel Xeon), summing to 11 min.", "The learned potential PET-OMat, finite-difference Hessian to precondition DFT's relaxation (12 atoms): 11 s on 4 vCPUs (AMD EPYC).", "VASP, LAK relaxation (12 atoms, 160 k-points, 4 steps): 6.3 min on 16 vCPUs (Intel Xeon).", "VASP, LAK single point with band energies (12 atoms, 336 k-points, bands at 174 k-points): 7.0 min on 16 vCPUs (Intel Xeon).", "Together these used 12 vCPU-hours."]}}